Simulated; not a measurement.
{"formula": "Sr2Mg15Al2", "space_group": "R-3m", "property": "relaxed structure and formation energy", "method": {"name": "r²SCAN", "program": "dft", "known_error": "On alloys and other crystals with few anions or none in our tests, it missed measured formation enthalpies by 0.05 eV per atom and volumes by 1.5% on average. Its competing phases and elements may have used any of our builds. Put on one zero, their energies agreed within 0.13 meV per atom in nine of ten, but about one magnetic run in fifty ended in another state."}, "notes": ["A learned potential took the relaxation's first steps, and DFT finished it. No distortion of lower symmetry was looked for, except any that an order of spins or orbitals brings, so the crystal may be unstable against one.", "The hull is built from a list of measured and predicted phases of these elements, in the same method. Most of those were relaxed by a learned potential and then loosely by DFT, which in a few left the potential's cell as it was.", "The states at the Fermi level are averaged over about 0.1 eV.", "A label such as Mg1 counts that element's sites, in the structure's order.", "The formation energy is relative to fcc Sr (ferromagnetic in r²SCAN, unlike the real metal; the moments lower that metal by about 8 meV per Sr atom), hcp Mg and fcc Al.", "Our list of phases has no other structure of this formula, so none was compared."], "values": {"formation_energy_eV_per_atom": -0.042, "energy_above_hull_meV_per_atom": 33, "cohesive_energy_eV_per_atom": 1.96, "band_gap_eV": 0.0, "states_at_fermi_level_per_eV_per_atom": 0.33, "unenhanced_sommerfeld_coefficient_mJ_per_K2_per_mol_of_atoms": 0.78, "density_g_per_cm3": 2.1, "volume_Å3_per_atom": 24.75, "magnetic_order": "none", "dimensions_of_bonding": 3, "is_polar": false, "nearest_neighbours_Å": {"Al–Al": 2.77, "Mg–Mg": 2.98, "Sr–Al": 3.64}, "neighbours": {"Sr": "1 Al at 3.64 Å and 18 Mg at 3.67 to 4.07 Å", "Mg1": "8 Mg (4 at 2.98 and 4 at 2.99 Å), 2 Al at 3.20 Å and 2 Sr at 3.89 Å [icosahedron]", "Mg2": "8 Mg at 2.98 to 3.18 Å, 2 Al at 3.34 Å and 2 Sr at 3.67 Å [distorted icosahedron]", "Mg3": "8 Mg at 2.99 to 3.18 Å, 1 Al at 3.27 Å and 3 Sr (1 at 3.77, 1 at 3.83 and 1 at 4.07 Å) [distorted icosahedron]", "Al": "1 Al at 2.77 Å, 12 Mg (3 at 3.20, 3 at 3.27 and 6 at 3.34 Å) and 1 Sr at 3.64 Å"}, "lowest_mixture_of_other_formulas": [{"formula": "Sr2Mg17", "space_group": "P6_3/mmc", "share_of_atoms": 0.667, "formation_energy_eV_per_atom": -0.053, "structure_is_from": "the Materials Project"}, {"formula": "SrMgAl3", "space_group": "I-4m2", "share_of_atoms": 0.175, "formation_energy_eV_per_atom": -0.228, "structure_is_by_analogy": true}, {"formula": "Mg", "share_of_atoms": 0.158}], "energy_above_that_mixture_meV_per_atom": 33}, "structure": {"cell": {"a": 10.351, "c": 15.206}, "sites": [["Sr", "6c", 0, 0, 0.3307], ["Mg", "9d", 0.5, 0, 0.5], ["Mg", "18f", 0.2935, 0, 0], ["Mg", "18h", 0.1669, 0.8331, 0.488], ["Al", "6c", 0, 0, 0.0912]], "relaxed_in": "r²SCAN", "before_relaxation": {"source": "a calculated one from the Alexandria database", "space_group": "R-3m", "cell": {"a": 10.371, "c": 15.264}, "sites": [["Sr", "6c", 0, 0, 0.3301], ["Mg", "9d", 0.5, 0, 0.5], ["Mg", "18f", 0.2965, 0, 0], ["Mg", "18h", 0.1654, 0.8346, 0.4879], ["Al", "6c", 0, 0, 0.0915]]}}, "notes_on_the_results": {"notes": ["The relaxed crystal is itself among the listed phases, one from Alexandria.", "No moments survive from a start with parallel spins."]}, "run_times": {"relaxation_and_ground_state": ["The learned potential PET-MAD, first guess at the structure, which DFT may not use (19 atoms): 17 s on 4 vCPUs (AMD EPYC).", "r²SCAN single point, 3 runs (19 atoms): from 17 s (80 k-points, light settings) to 19 s (80 k-points, spin-polarised, light settings) on 4 vCPUs, summing to 55 s.", "r²SCAN relaxation, 2 runs (19 atoms): 32 s (108 k-points, 5 steps) and 37 s (200 k-points, 4 steps) on 4 vCPUs (Intel Xeon 6975P-C).", "r²SCAN single point with band energies (19 atoms, 108 k-points, bands at 69 k-points): 20 s on 16 vCPUs (AMD EPYC).", "Together these used 15 vCPU-minutes."]}}